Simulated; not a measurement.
{"formula": "MoP5O15", "space_group": "P2_1/m", "property": "band gap", "method": {"name": "HSE06, without phonons or spin–orbit coupling", "program": "dft", "known_error": "In our one test on a magnet of a 4d or 5d metal HSE06's gap was about 2 eV wider than the measured one, and in 44 magnetic insulators of 3d metals it missed by 0.7 eV on average."}, "notes": ["An atomic sphere holds only a third to three quarters of a 4d or 5d ion's spin.", "Coordinates of k are in the reciprocal axes of the conventional cell.", "The remaining notes are on the crystal's structure and ground state.", "r²SCAN+U+rVV10 can choose the wrong magnetic order, or give one to a crystal that really has none."], "caution": "Some of these results are doubtful; see the notes after them.", "structure": {"cell": {"a": 5.188, "b": 13.663, "c": 8.725, "beta": 104.61}, "sites": [["Mo", "2a", 0, 0, 0], ["P", "2e", 0.0311, 0.25, 0.4834], ["P", "4f", 0.1552, 0.0743, 0.6747], ["P", "4f", 0.502, 0.1421, 0.9805], ["O", "2e", 0.3089, 0.25, 0.4609], ["O", "2e", 0.4526, 0.25, 0.0311], ["O", "2e", 0.8487, 0.25, 0.3198], ["O", "4f", 0.0148, 0.5302, 0.2224], ["O", "4f", 0.0281, 0.6617, 0.4134], ["O", "4f", 0.201, 0.6259, 0.9867], ["O", "4f", 0.28, 0.012, 0.5803], ["O", "4f", 0.3581, 0.0753, 0.0667], ["O", "4f", 0.3806, 0.1411, 0.7974]], "relaxed_in": "r²SCAN+U+rVV10 (U = 2.7 eV on Mo)", "starting_structure": "a calculated one from the Alexandria database"}, "values": {"band_gap_eV": 1.03, "gap_type": "direct", "valence_top_at": "zone-boundary point k = (0.5, 0, 0)", "conduction_bottom_at": "zone-boundary point k = (0.5, 0, 0)", "least_direct_gap_eV": 1.03, "sizes_of_the_largest_moments_within_atomic_spheres_μB": {"Mo": 1.1, "O": 0.38}}, "ground_state": {"method": "r²SCAN+U+rVV10", "program": "dft", "energy_above_hull_meV_per_atom": 112, "band_gap_eV": 0.42, "magnetic_order": "ferrimagnetic", "kind_of_order_is_decided_in_this_method": false}, "notes_on_the_results": {"notes": ["Both edges belong to the minority spin.", "The valence bands are as high at the zone-boundary point k = (0.5, 0.5, 0), to within 0.01 eV.", "The conduction bands are as low at a point near k = (0.17, 0, 0.33), to within 0.01 eV.", "HSE06 can hold up moments and open a false gap in a compound of a 4d or 5d metal that is really a metal, as many ruthenates and molybdates are.", "The remaining notes are on the crystal's structure and ground state.", "The magnetic order is undecided, since the lowest states are too close to rank with confidence.", "The gap in r²SCAN+U+rVV10 may be too narrow, but a U on Mo or W can also open a gap in a crystal that is really a metal."]}, "run_times": {"this_property": ["HSE06 single point with band energies (42 atoms, 12 k-points, bands at 6 k-points, spin-polarised): 69 s on 32 vCPUs (Intel Xeon)."]}}